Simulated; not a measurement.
{"material": "amorphous Si₀.₈Al₀.₂O₀.₇₆N₀.₇₆ on Si₃Ge", "family": "amorphous insulators on silicon, germanium and other cubic channels", "design": {"channel": "Si3Ge", "host": "Si", "guest": "Al", "share": 0.2, "nitrogen": 0.5}, "what": "one periodic stack of amorphous Si₀.₈Al₀.₂O₀.₇₆N₀.₇₆ and Si₃Ge(001), with two interfaces", "formula": "Al12Ge24N52O52Si112", "method": "A stack is periodic, with two abrupt interfaces on Si₃Ge(001), and has no native oxide, interlayer, hydrogen or fixed charge. The insulator has just enough extra anions to take the electrons of the faces' cut bonds. The channel is an unstrained, ordered cell of eight atoms, and not a random alloy. The insulator was melted and quenched between the faces by the learned potential PET-MAD, with every mass set to 25 u, under restraints that keep the channel whole, its back bonds free of anions, the anions apart and the film unpolarised. Then r²SCAN relaxed it for up to about eight steps at one k-point, with the channel's inner planes held, and lined up the two sides by the potentials at their atoms. The insulator's edges are medians over 5 cells of the glass alone, which PET-MAD quenched and r²SCAN relaxed. They are from PBE0 with 1/ε∞ of exact exchange, in one snapshot of PET-MAD's zero-point and 300 K vibrations. The channel's edges are HSE06's at r²SCAN's lattice, with the valence edge raised as spin–orbit coupling raises r²SCAN's. The code is our DFT code, but for the channel's lattice and spin–orbit shift and the glass's ε∞, which are VASP's.", "check_against_measurements": {"summary": "This method failed its check, against internal photoemission from one group on 12 channels and photoemission from seven groups on silicon. Between channels, a change in the insulator's conduction edge over the channel's valence edge was 0.68 eV off (root mean square), where 0.5 was allowed and predicting no change gives 0.70. A change of insulator was 0.69 eV off for electrons, against 0.64, and 0.87 for holes, against 0.92. Without silica, both were about twice as far off as predicting no change. Against internal photoemission, the conduction edges of insulators other than silica lay 0.5 eV too low on silicon, on average, and 0.5 eV too high on germanium. Barriers for holes were 0.7 eV too high on average, and Al₂O₃'s and HfO₂'s on silicon 0.9 to 2.3 eV too high. Nine of the alloy channels weren't compared, SiGe among them. The channel's gap, which the barrier for electrons subtracts, is unchecked, as are the density, the permittivity and the bonds.", "properties": {}}, "caveats": ["The potential feels no long-range field, and it sets where the ions near the interface end up, and so the interface's dipole. Melting eight pairs again in r²SCAN moved their mean barriers by up to 0.7 eV, and the standard errors leave that out.", "A stack has a gap if r²SCAN gives it over 0.3 eV at its one k-point. The others are averaged in, and the mean is unsound if they are the majority.", "By our own rule, a cell is partly crystallised if its cations' strongest Bragg peak is over half a perfect crystal's. Glassy ones have 0.15 to 0.4 of it, and some lie between.", "The hybrid's gaps of these glasses can miss those of real films by about 2 eV either way. Silica's is 9.9 eV against a measured 8.9 (Afanas'ev and Stesmans, 2000)."], "against_photoemission": "This very pair wasn't compared. In the check's Si₀.₅₇Hf₀.₄₃O₁.₂₆N₀.₄₉ on Si, the insulator's conduction edge over the channel's valence edge is 0.38 eV above one group's measured value, and the barrier for holes is 0.60 eV above one group's measured value. Nitrogen moves the valence edge, and this design may miss by another amount.", "this_stack": {"electron_barrier_ev": null, "hole_barrier_ev": null, "r2scan_gap_at_one_k_point_ev": 0.039}, "mean_of_all_stacks": {"electron_barrier_ev": null, "hole_barrier_ev": null, "percent_with_a_gap": 0.0}, "partly_crystallised": false, "strongest_bragg_peak_of_the_cations": 0.228, "mean_atom_of_the_channel_faces": {"bonds_to_insulator_anions": 1.75, "bonds_to_insulator_cations": 0.188, "bonds_along_the_face": 0.125, "share_with_under_four_bonds": 0.125}, "largest_force_left_ev_angstrom": 0.117, "quench_ps": 13.8, "structure_from_learned_potential": {"lattice_angstrom": [[10.99, 0.0, 0.0], [0.0, 10.99, 0.0], [0.0, 0.0, 32.427]], "sites_fractional": [["Si", 0.9591, 0.9857, 0.4251], ["Si", 0.2822, 0.286, 0.4282], ["Si", 0.0441, 0.5207, 0.4264], ["Si", 0.2284, 0.7301, 0.4291], ["Si", 0.5031, 0.0261, 0.4276], ["Si", 0.7195, 0.223, 0.4212], ["Si", 0.4829, 0.4964, 0.4282], ["Si", 0.773, 0.7677, 0.4117], ["Ge", 0.1332, 0.3751, 0.3822], ["Si", 0.3711, 0.1335, 0.3843], ["Ge", 0.1197, 0.8771, 0.3877], ["Si", 0.3736, 0.6335, 0.3847], ["Ge", 0.6206, 0.3819, 0.385], ["Si", 0.8685, 0.127, 0.3803], ["Ge", 0.6102, 0.8764, 0.3831], ["Si", 0.8875, 0.615, 0.3831], ["Si", 0.0017, 0.2503, 0.3403], ["Ge", 0.2466, 0.0028, 0.3418], ["Si", 0.0012, 0.7524, 0.3404], ["Ge", 0.2557, 0.5045, 0.339], ["Si", 0.4994, 0.2517, 0.3402], ["Ge", 0.747, 0.998, 0.338], ["Si", 0.4958, 0.7472, 0.3394], ["Ge", 0.7517, 0.5003, 0.3402], ["Si", 0.1236, 0.1264, 0.2966], ["Si", 0.3764, 0.3736, 0.2966], ["Si", 0.1236, 0.6264, 0.2966], ["Si", 0.3764, 0.8736, 0.2966], ["Si", 0.6236, 0.1264, 0.2966], ["Si", 0.8764, 0.3736, 0.2966], ["Si", 0.6236, 0.6264, 0.2966], ["Si", 0.8764, 0.8736, 0.2966], ["Si", 0.9986, 0.0014, 0.2551], ["Si", 0.2514, 0.2486, 0.2551], ["Si", 0.9986, 0.5014, 0.2551], ["Si", 0.2514, 0.7486, 0.2551], ["Si", 0.4986, 0.0014, 0.2551], ["Si", 0.7514, 0.2486, 0.2551], ["Si", 0.4986, 0.5014, 0.2551], ["Si", 0.7514, 0.7486, 0.2551], ["Ge", 0.1236, 0.3736, 0.2128], ["Si", 0.3764, 0.1264, 0.2128], ["Ge", 0.1236, 0.8736, 0.2128], ["Si", 0.3764, 0.6264, 0.2128], ["Ge", 0.6236, 0.3736, 0.2128], ["Si", 0.8764, 0.1264, 0.2128], ["Ge", 0.6236, 0.8736, 0.2128], ["Si", 0.8764, 0.6264, 0.2128], ["Si", 0.9986, 0.2486, 0.1695], ["Ge", 0.2514, 0.0014, 0.1695], ["Si", 0.9986, 0.7486, 0.1695], ["Ge", 0.2514, 0.5014, 0.1695], ["Si", 0.4986, 0.2486, 0.1695], ["Ge", 0.7514, 0.0014, 0.1695], ["Si", 0.4986, 0.7486, 0.1695], ["Ge", 0.7514, 0.5014, 0.1695], ["Si", 0.1236, 0.1264, 0.1271], ["Si", 0.3764, 0.3736, 0.1271], ["Si", 0.1236, 0.6264, 0.1271], ["Si", 0.3764, 0.8736, 0.1271], ["Si", 0.6236, 0.1264, 0.1271], ["Si", 0.8764, 0.3736, 0.1271], ["Si", 0.6236, 0.6264, 0.1271], ["Si", 0.8764, 0.8736, 0.1271], ["Si", 0.0029, 0.0025, 0.0853], ["Si", 0.2525, 0.2457, 0.0859], ["Si", 0.0012, 0.5027, 0.0843], ["Si", 0.2486, 0.7467, 0.0845], ["Si", 0.501, 0.004, 0.0857], ["Si", 0.7529, 0.2488, 0.0834], ["Si", 0.5031, 0.4962, 0.0858], ["Si", 0.7479, 0.7547, 0.0875], ["Ge", 0.133, 0.3752, 0.0428], ["Si", 0.38, 0.1288, 0.0427], ["Ge", 0.1233, 0.8744, 0.0416], ["Si", 0.3823, 0.6242, 0.0446], ["Ge", 0.6286, 0.3779, 0.0396], ["Si", 0.8894, 0.1328, 0.0426], ["Ge", 0.6334, 0.8861, 0.0444], ["Si", 0.8778, 0.6406, 0.0467], ["Si", 0.012, 0.2549, 0.9972], ["Ge", 0.2904, 0.9676, 0.0001], ["Si", 0.9761, 0.7698, 0.9988], ["Ge", 0.3185, 0.4432, 0.0077], ["Si", 0.4808, 0.27, 0.999], ["Ge", 0.7858, 0.9892, 0.9974], ["Si", 0.5078, 0.7545, 0.0054], ["Ge", 0.7298, 0.5504, 0.0018], ["Si", 0.5238, 0.4776, 0.8675], ["O", 0.2376, 0.2399, 0.4735], ["Si", 0.994, 0.7979, 0.8682], ["Si", 0.5742, 0.6429, 0.7399], ["Si", 0.826, 0.593, 0.552], ["O", 0.913, 0.4325, 0.8838], ["N", 0.2491, 0.3212, 0.6259], ["O", 0.1977, 0.8921, 0.7726], ["O", 0.5427, 0.9228, 0.6482], ["Si", 0.072, 0.0262, 0.513], ["N", 0.0497, 0.3036, 0.7719], ["O", 0.4852, 0.7907, 0.8443], ["Si", 0.8227, 0.9323, 0.4878], ["Si", 0.5579, 0.9115, 0.5079], ["O", 0.7772, 0.2518, 0.4668], ["O", 0.072, 0.7718, 0.8279], ["O", 0.5562, 0.6971, 0.694], ["N", 0.9945, 0.2333, 0.617], ["N", 0.0997, 0.1592, 0.5367], ["Si", 0.4451, 0.6792, 0.8156], ["N", 0.8276, 0.9123, 0.7031], ["Si", 0.4218, 0.4183, 0.742], ["Si", 0.5711, 0.6595, 0.6461], ["N", 0.9029, 0.9226, 0.8727], ["Si", 0.0169, 0.4383, 0.5139], ["Si", 0.5783, 0.8604, 0.8751], ["O", 0.0697, 0.6762, 0.9768], ["O", 0.8444, 0.1376, 0.8485], ["Si", 0.5679, 0.6465, 0.5077], ["Si", 0.2076, 0.3688, 0.6762], ["Si", 0.3071, 0.3124, 0.8762], ["O", 0.1091, 0.1521, 0.9792], ["O", 0.6631, 0.9466, 0.8471], ["O", 0.0388, 0.1121, 0.9061], ["O", 0.3097, 0.9489, 0.5376], ["N", 0.7852, 0.1255, 0.6535], ["N", 0.458, 0.1369, 0.63], ["Si", 0.8807, 0.2482, 0.6548], ["N", 0.8857, 0.4875, 0.7362], ["Si", 0.7406, 0.0505, 0.8226], ["Si", 0.1655, 0.1223, 0.9326], ["Si", 0.4308, 0.0125, 0.6623], ["Si", 0.9442, 0.8529, 0.5734], ["N", 0.686, 0.9996, 0.5017], ["Si", 0.2879, 0.5918, 0.8833], ["N", 0.8324, 0.3984, 0.6562], ["N", 0.8736, 0.6512, 0.672], ["O", 0.1967, 0.3413, 0.8436], ["Al", 0.8049, 0.9034, 0.9205], ["Si", 0.6017, 0.8851, 0.6037], ["Si", 0.3322, 0.1887, 0.6042], ["O", 0.5315, 0.5697, 0.8285], ["O", 0.7823, 0.493, 0.5835], ["O", 0.3842, 0.3897, 0.4396], ["O", 0.4577, 0.6448, 0.5412], ["Si", 0.1387, 0.0203, 0.7826], ["Si", 0.2558, 0.3992, 0.579], ["Si", 0.866, 0.2041, 0.5021], ["O", 0.2961, 0.7964, 0.4688], ["N", 0.2699, 0.2277, 0.9192], ["O", 0.3017, 0.6393, 0.8323], ["Si", 0.8301, 0.7381, 0.6312], ["O", 0.0785, 0.8182, 0.9081], ["Si", 0.9738, 0.0591, 0.8638], ["N", 0.406, 0.8494, 0.9809], ["O", 0.657, 0.3017, 0.6084], ["Si", 0.3643, 0.6684, 0.5802], ["N", 0.609, 0.6606, 0.9808], ["Si", 0.6674, 0.6465, 0.9307], ["N", 0.8509, 0.1306, 0.5486], ["Si", 0.9744, 0.2171, 0.5668], ["O", 0.0163, 0.0324, 0.664], ["Si", 0.3566, 0.86, 0.93], ["O", 0.1609, 0.6275, 0.758], ["Si", 0.2201, 0.9323, 0.5777], ["Al", 0.1416, 0.6928, 0.9299], ["Al", 0.7732, 0.35, 0.8562], ["N", 0.9413, 0.3591, 0.9712], ["N", 0.4345, 0.6955, 0.6262], ["O", 0.3439, 0.4611, 0.783], ["N", 0.7851, 0.5465, 0.9476], ["O", 0.5757, 0.779, 0.4854], ["N", 0.1539, 0.4032, 0.5366], ["O", 0.5344, 0.868, 0.5565], ["N", 0.7427, 0.047, 0.9465], ["N", 0.891, 0.8804, 0.6219], ["O", 0.433, 0.274, 0.7438], ["Si", 0.3059, 0.9314, 0.4883], ["O", 0.5826, 0.558, 0.9039], ["Si", 0.3077, 0.7755, 0.6448], ["O", 0.9456, 0.564, 0.5252], ["N", 0.8386, 0.8809, 0.537], ["O", 0.6105, 0.1278, 0.4315], ["N", 0.9416, 0.05, 0.4792], ["O", 0.2257, 0.7081, 0.6777], ["O", 0.5407, 0.5477, 0.4716], ["N", 0.6041, 0.3576, 0.8524], ["Si", 0.8508, 0.4063, 0.934], ["O", 0.8972, 0.6976, 0.5831], ["O", 0.636, 0.1506, 0.8106], ["O", 0.4649, 0.9333, 0.9026], ["O", 0.24, 0.1336, 0.7753], ["Al", 0.8347, 0.7426, 0.7206], ["N", 0.3735, 0.4581, 0.8837], ["O", 0.9557, 0.8105, 0.755], ["N", 0.315, 0.4556, 0.7031], ["N", 0.8756, 0.8606, 0.9735], ["N", 0.1313, 0.6279, 0.4451], ["N", 0.8543, 0.8692, 0.4417], ["O", 0.3206, 0.9129, 0.6604], ["O", 0.4193, 0.0549, 0.7091], ["N", 0.3102, 0.7154, 0.9162], ["O", 0.5969, 0.1322, 0.8879], ["Si", 0.0488, 0.2036, 0.7294], ["N", 0.6693, 0.0168, 0.5915], ["Si", 0.9473, 0.4189, 0.7791], ["O", 0.9382, 0.2457, 0.7013], ["N", 0.0729, 0.9184, 0.554], ["Si", 0.8743, 0.9937, 0.6604], ["Si", 0.7377, 0.5021, 0.7613], ["Si", 0.7546, 0.0139, 0.551], ["Al", 0.1461, 0.228, 0.8111], ["Si", 0.0059, 0.5423, 0.8664], ["N", 0.9276, 0.3217, 0.5288], ["O", 0.4616, 0.705, 0.7673], ["Si", 0.671, 0.1776, 0.93], ["N", 0.2644, 0.9931, 0.9424], ["O", 0.7063, 0.6285, 0.5255], ["N", 0.4494, 0.9843, 0.4762], ["N", 0.2281, 0.0668, 0.606], ["O", 0.8093, 0.9916, 0.7837], ["N", 0.0876, 0.0761, 0.8289], ["Si", 0.2122, 0.2603, 0.5224], ["Al", 0.2098, 0.5253, 0.7986], ["N", 0.6769, 0.7881, 0.9081], ["N", 0.1381, 0.5615, 0.8927], ["N", 0.2571, 0.7859, 0.5934], ["N", 0.8074, 0.4188, 0.8038], ["N", 0.7219, 0.6614, 0.7547], ["Al", 0.1005, 0.7688, 0.7761], ["O", 0.1753, 0.9965, 0.4775], ["O", 0.2965, 0.538, 0.5843], ["Al", 0.1987, 0.5791, 0.7054], ["N", 0.084, 0.4726, 0.6812], ["Al", 0.3288, 0.1668, 0.7293], ["O", 0.6144, 0.52, 0.6407], ["Al", 0.6365, 0.151, 0.6244], ["Si", 0.9035, 0.9566, 0.7462], ["Si", 0.5529, 0.2164, 0.8463], ["O", 0.9223, 0.6637, 0.873], ["Al", 0.1166, 0.1354, 0.6428], ["N", 0.7575, 0.298, 0.9148], ["Al", 0.4237, 0.1351, 0.9122], ["N", 0.1808, 0.2176, 0.697], ["N", 0.405, 0.2039, 0.8576], ["Si", 0.9267, 0.4993, 0.6838], ["N", 0.331, 0.2699, 0.557], ["N", 0.5734, 0.4857, 0.7445], ["Si", 0.7165, 0.4267, 0.6227], ["N", 0.6767, 0.7505, 0.6201], ["N", 0.0247, 0.0559, 0.7476], ["O", 0.0064, 0.428, 0.4638], ["O", 0.041, 0.5069, 0.8162], ["N", 0.5285, 0.2023, 0.9555]]}, "structure_after_r2scan": {"lattice_angstrom": [[10.99, 0.0, 0.0], [0.0, 10.99, 0.0], [0.0, 0.0, 32.427]], "sites_fractional": [["Si", 0.9533, 0.9845, 0.4243], ["Si", 0.2755, 0.2823, 0.4268], ["Si", 0.0361, 0.518, 0.425], ["Si", 0.2243, 0.7293, 0.4273], ["Si", 0.4972, 0.0249, 0.4268], ["Si", 0.7143, 0.2198, 0.42], ["Si", 0.4762, 0.4921, 0.4263], ["Si", 0.7689, 0.7703, 0.4086], ["Ge", 0.1264, 0.3718, 0.3815], ["Si", 0.3667, 0.1322, 0.3833], ["Ge", 0.1156, 0.8785, 0.387], ["Si", 0.3698, 0.6314, 0.3838], ["Ge", 0.6177, 0.3805, 0.3843], ["Si", 0.8649, 0.1262, 0.3796], ["Ge", 0.5994, 0.8734, 0.3835], ["Si", 0.8825, 0.6148, 0.3818], ["Si", 0.9985, 0.2478, 0.3393], ["Ge", 0.245, 0.001, 0.3408], ["Si", 0.9998, 0.7518, 0.34], ["Ge", 0.2526, 0.5014, 0.3389], ["Si", 0.4974, 0.2498, 0.3399], ["Ge", 0.7442, 0.9935, 0.3385], ["Si", 0.4922, 0.7439, 0.3384], ["Ge", 0.7491, 0.4988, 0.3392], ["Si", 0.1236, 0.1264, 0.2966], ["Si", 0.3764, 0.3736, 0.2966], ["Si", 0.1236, 0.6264, 0.2966], ["Si", 0.3764, 0.8736, 0.2966], ["Si", 0.6236, 0.1264, 0.2966], ["Si", 0.8764, 0.3736, 0.2966], ["Si", 0.6236, 0.6264, 0.2966], ["Si", 0.8764, 0.8736, 0.2966], ["Si", 0.9986, 0.0014, 0.2551], ["Si", 0.2514, 0.2486, 0.2551], ["Si", 0.9986, 0.5014, 0.2551], ["Si", 0.2514, 0.7486, 0.2551], ["Si", 0.4986, 0.0014, 0.2551], ["Si", 0.7514, 0.2486, 0.2551], ["Si", 0.4986, 0.5014, 0.2551], ["Si", 0.7514, 0.7486, 0.2551], ["Ge", 0.1236, 0.3736, 0.2128], ["Si", 0.3764, 0.1264, 0.2128], ["Ge", 0.1236, 0.8736, 0.2128], ["Si", 0.3764, 0.6264, 0.2128], ["Ge", 0.6236, 0.3736, 0.2128], ["Si", 0.8764, 0.1264, 0.2128], ["Ge", 0.6236, 0.8736, 0.2128], ["Si", 0.8764, 0.6264, 0.2128], ["Si", 0.9986, 0.2486, 0.1695], ["Ge", 0.2514, 0.0014, 0.1695], ["Si", 0.9986, 0.7486, 0.1695], ["Ge", 0.2514, 0.5014, 0.1695], ["Si", 0.4986, 0.2486, 0.1695], ["Ge", 0.7514, 0.0014, 0.1695], ["Si", 0.4986, 0.7486, 0.1695], ["Ge", 0.7514, 0.5014, 0.1695], ["Si", 0.1236, 0.1264, 0.1271], ["Si", 0.3764, 0.3736, 0.1271], ["Si", 0.1236, 0.6264, 0.1271], ["Si", 0.3764, 0.8736, 0.1271], ["Si", 0.6236, 0.1264, 0.1271], ["Si", 0.8764, 0.3736, 0.1271], ["Si", 0.6236, 0.6264, 0.1271], ["Si", 0.8764, 0.8736, 0.1271], ["Si", 0.0032, 0.0013, 0.0851], ["Si", 0.2518, 0.2448, 0.0851], ["Si", 0.0006, 0.5019, 0.0843], ["Si", 0.248, 0.7456, 0.0848], ["Si", 0.5016, 0.0026, 0.0856], ["Si", 0.7531, 0.2478, 0.0832], ["Si", 0.5045, 0.4941, 0.0857], ["Si", 0.7487, 0.7535, 0.0871], ["Ge", 0.1281, 0.3737, 0.0414], ["Si", 0.3771, 0.1219, 0.042], ["Ge", 0.1204, 0.8691, 0.0414], ["Si", 0.38, 0.6198, 0.045], ["Ge", 0.6261, 0.3723, 0.0385], ["Si", 0.8859, 0.1278, 0.0419], ["Ge", 0.6308, 0.882, 0.0434], ["Si", 0.8753, 0.6354, 0.0458], ["Si", 0.0098, 0.2457, 0.9961], ["Ge", 0.2872, 0.9578, 0.0], ["Si", 0.9748, 0.7628, 0.9981], ["Ge", 0.3193, 0.436, 0.0098], ["Si", 0.48, 0.2581, 0.9982], ["Ge", 0.7846, 0.9827, 0.9965], ["Si", 0.5059, 0.7476, 0.005], ["Ge", 0.7277, 0.5445, 0.0013], ["Si", 0.5193, 0.468, 0.868], ["O", 0.2296, 0.2339, 0.4715], ["Si", 0.986, 0.7873, 0.8656], ["Si", 0.5673, 0.6324, 0.7388], ["Si", 0.8158, 0.5842, 0.5507], ["O", 0.9078, 0.4227, 0.8822], ["N", 0.2419, 0.3132, 0.6241], ["O", 0.1901, 0.883, 0.7695], ["O", 0.5332, 0.9125, 0.6468], ["Si", 0.0645, 0.0184, 0.5119], ["N", 0.0433, 0.294, 0.7699], ["O", 0.4793, 0.7805, 0.8441], ["Si", 0.8143, 0.9275, 0.4866], ["Si", 0.5504, 0.9058, 0.5065], ["O", 0.7721, 0.2484, 0.4653], ["O", 0.0655, 0.7637, 0.8254], ["O", 0.5464, 0.6855, 0.6928], ["N", 0.9866, 0.2239, 0.6157], ["N", 0.0914, 0.1517, 0.535], ["Si", 0.4406, 0.6686, 0.8153], ["N", 0.8188, 0.9021, 0.7013], ["Si", 0.4134, 0.4083, 0.7398], ["Si", 0.5621, 0.65, 0.6448], ["N", 0.8949, 0.9124, 0.8704], ["Si", 0.0088, 0.4311, 0.5127], ["Si", 0.5722, 0.8529, 0.8742], ["O", 0.0675, 0.6699, 0.9755], ["O", 0.8406, 0.1291, 0.8474], ["Si", 0.5607, 0.6422, 0.5057], ["Si", 0.1988, 0.3596, 0.6744], ["Si", 0.3028, 0.2976, 0.875], ["O", 0.106, 0.1443, 0.9779], ["O", 0.6548, 0.9384, 0.8452], ["O", 0.0352, 0.0985, 0.9049], ["O", 0.3008, 0.9443, 0.5361], ["N", 0.7766, 0.116, 0.6515], ["N", 0.4478, 0.1255, 0.6283], ["Si", 0.8719, 0.2391, 0.6533], ["N", 0.8779, 0.4768, 0.7341], ["Si", 0.7366, 0.0412, 0.8216], ["Si", 0.1621, 0.1061, 0.9318], ["Si", 0.4207, 0.0017, 0.6607], ["Si", 0.9348, 0.8437, 0.5717], ["N", 0.6779, 0.9945, 0.5001], ["Si", 0.2828, 0.5796, 0.8824], ["N", 0.8239, 0.3893, 0.6538], ["N", 0.8645, 0.6422, 0.6702], ["O", 0.189, 0.3253, 0.844], ["Al", 0.8018, 0.8939, 0.9195], ["Si", 0.5921, 0.876, 0.6024], ["Si", 0.322, 0.1786, 0.6029], ["O", 0.5251, 0.5576, 0.8282], ["O", 0.7684, 0.4827, 0.5809], ["O", 0.3763, 0.3872, 0.4377], ["O", 0.4484, 0.6389, 0.5381], ["Si", 0.1306, 0.0103, 0.7805], ["Si", 0.249, 0.3897, 0.5772], ["Si", 0.8581, 0.1976, 0.501], ["O", 0.2901, 0.7916, 0.4676], ["N", 0.2707, 0.2055, 0.917], ["O", 0.2963, 0.6278, 0.831], ["Si", 0.8207, 0.7301, 0.6299], ["O", 0.0695, 0.8064, 0.9055], ["Si", 0.9696, 0.0478, 0.8626], ["N", 0.4025, 0.8396, 0.98], ["O", 0.646, 0.2917, 0.6068], ["Si", 0.3563, 0.6595, 0.5779], ["N", 0.6091, 0.6553, 0.9805], ["Si", 0.6626, 0.6394, 0.93], ["N", 0.8416, 0.1241, 0.5471], ["Si", 0.9667, 0.2088, 0.5655], ["O", 0.0073, 0.0216, 0.6623], ["Si", 0.3484, 0.8498, 0.9297], ["O", 0.1542, 0.6192, 0.7557], ["Si", 0.2109, 0.9236, 0.5762], ["Al", 0.1356, 0.6842, 0.9279], ["Al", 0.7732, 0.3389, 0.8544], ["N", 0.9403, 0.3491, 0.9685], ["N", 0.4263, 0.6863, 0.6239], ["O", 0.3333, 0.4467, 0.7809], ["N", 0.7809, 0.5385, 0.9461], ["O", 0.5686, 0.7744, 0.4829], ["N", 0.1468, 0.3954, 0.5345], ["O", 0.5249, 0.861, 0.5546], ["N", 0.7405, 0.0378, 0.9452], ["N", 0.8815, 0.8719, 0.6198], ["O", 0.4257, 0.2641, 0.7394], ["Si", 0.2981, 0.9272, 0.4872], ["O", 0.5723, 0.5523, 0.9046], ["Si", 0.2979, 0.7651, 0.6422], ["O", 0.9353, 0.5559, 0.5235], ["N", 0.83, 0.8733, 0.5351], ["O", 0.6059, 0.1245, 0.43], ["N", 0.9339, 0.0443, 0.4778], ["O", 0.2137, 0.6974, 0.6743], ["O", 0.5367, 0.5437, 0.4688], ["N", 0.6045, 0.3494, 0.8538], ["Si", 0.8464, 0.3996, 0.9324], ["O", 0.8866, 0.6884, 0.5815], ["O", 0.6345, 0.1442, 0.8093], ["O", 0.4561, 0.9284, 0.9016], ["O", 0.2304, 0.1248, 0.7731], ["Al", 0.8264, 0.7325, 0.7192], ["N", 0.3681, 0.4451, 0.8827], ["O", 0.9481, 0.8005, 0.7527], ["N", 0.3062, 0.447, 0.7009], ["N", 0.8742, 0.8544, 0.9727], ["N", 0.1264, 0.6254, 0.4408], ["N", 0.8482, 0.8671, 0.4397], ["O", 0.3104, 0.9025, 0.6575], ["O", 0.4075, 0.0421, 0.7075], ["N", 0.3039, 0.7056, 0.9146], ["O", 0.5949, 0.1235, 0.8867], ["Si", 0.0404, 0.1939, 0.7278], ["N", 0.6594, 0.0079, 0.5901], ["Si", 0.9407, 0.4085, 0.777], ["O", 0.9296, 0.236, 0.6996], ["N", 0.0639, 0.9089, 0.5517], ["Si", 0.8653, 0.984, 0.6589], ["Si", 0.7308, 0.492, 0.76], ["Si", 0.7458, 0.0066, 0.55], ["Al", 0.1385, 0.2177, 0.8097], ["Si", 0.0012, 0.5323, 0.8643], ["N", 0.9206, 0.3141, 0.5272], ["O", 0.4559, 0.6941, 0.7669], ["Si", 0.6675, 0.1676, 0.9293], ["N", 0.2488, 0.9724, 0.9432], ["O", 0.6988, 0.6238, 0.5233], ["N", 0.4415, 0.9799, 0.4745], ["N", 0.2171, 0.0581, 0.6042], ["O", 0.8025, 0.9817, 0.7822], ["N", 0.0815, 0.0645, 0.827], ["Si", 0.2037, 0.2519, 0.5209], ["Al", 0.2037, 0.5192, 0.7963], ["N", 0.6715, 0.7808, 0.907], ["N", 0.1321, 0.5522, 0.8909], ["N", 0.2489, 0.7762, 0.5904], ["N", 0.8021, 0.4083, 0.802], ["N", 0.715, 0.6508, 0.7532], ["Al", 0.0929, 0.7602, 0.7737], ["O", 0.1667, 0.99, 0.4756], ["O", 0.2914, 0.528, 0.5814], ["Al", 0.1896, 0.5699, 0.7031], ["N", 0.0752, 0.4633, 0.6787], ["Al", 0.3196, 0.1565, 0.7273], ["O", 0.6043, 0.5104, 0.6387], ["Al", 0.6258, 0.1418, 0.6234], ["Si", 0.8952, 0.9467, 0.7444], ["Si", 0.5515, 0.209, 0.845], ["O", 0.9153, 0.6524, 0.8694], ["Al", 0.1072, 0.125, 0.6418], ["N", 0.7547, 0.2884, 0.9141], ["Al", 0.4263, 0.1213, 0.9086], ["N", 0.1717, 0.2077, 0.6946], ["N", 0.4038, 0.1954, 0.8547], ["Si", 0.918, 0.4901, 0.682], ["N", 0.3222, 0.2596, 0.5553], ["N", 0.5655, 0.4755, 0.7433], ["Si", 0.7062, 0.4167, 0.6211], ["N", 0.6673, 0.7415, 0.6184], ["N", 0.0165, 0.0457, 0.7453], ["O", 0.0011, 0.4252, 0.4623], ["O", 0.0373, 0.4959, 0.8143], ["N", 0.5258, 0.1908, 0.9541]]}, "definitions": "The barrier for holes is the channel's valence edge less the insulator's, and that for electrons is the insulator's conduction edge less the channel's. By our own rule, the glass's valence edge passes over one filled level for every 20 anions, which in oxides usually puts it 0.2 to 0.7 eV under the highest, and with nitrogen can put it further. Its conduction edge passes over up to as many empty levels that are spread over fewer than ten atoms.", "notes_on_the_results": {"why_null": "Most of this design's stacks have no gap, so charge can cross their interfaces and pin the line-up. The mean barriers are left null, as are those of each stack with no gap."}, "run_times": ["r²SCAN and HSE06 on the channel's crystal in our DFT code (8 atoms): 120 s on 16 vCPUs (Intel Xeon).", "melt, quench and vibrations of the glass with PET-MAD, 6 runs (126 atoms): 1,090 to 1,171 s each on 4 vCPUs (Intel Xeon).", "r²SCAN relaxation of the glass in our DFT code, 5 runs (126 atoms): 115 to 308 s each on 16 vCPUs (AMD EPYC, Intel Xeon).", "levels of the glass in our DFT code, once with HSE06 and twice with dielectric-dependent PBE0, 5 runs (126 atoms): 149 to 231 s each on 16 vCPUs (AMD EPYC).", "r²SCAN relaxation of the glass in our DFT code, with no result: 765 s on 16 vCPUs (Intel Xeon).", "melt and quench of the insulator on the channel with PET-MAD, 10 runs (252 atoms): 1,099 to 1,524 s each on 16 vCPUs (AMD EPYC).", "r²SCAN relaxation of the stack in our DFT code, 10 runs (252 atoms): 132 to 512 s each on 16 vCPUs (AMD EPYC, Intel Xeon)."]}